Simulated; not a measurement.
{"material": "C2/m NbSb₂(001) on Pbcn Mo₂C(111)", "family": "joints between two conductors", "design": {"substrate": "Mo2C", "film": "NbSb2", "fit": 1}, "method": "One abrupt interface between two stoichiometric slabs in vacuum, at 0 K, with the film strained to the substrate. Indices are on the axes of each space group's standard setting. Each crystal was relaxed beforehand in r²SCAN+rVV10 in VASP. The learned potential PET-MAD ranked its faces and endings, and with D3 chose the arrangement, and but for magnetic metals and some other magnets set the film's thinning and inner displacements and each slab's far face, which DFT holds as they are. r²SCAN+rVV10 in our DFT code (PAW, 480 eV, dipole correction) relaxed up to 6 Å on each side of the interface, and the same atoms of each slab alone, for up to three pairs of endings. The values are those of the pair with the highest work of separation less the cost of its two cuts, which is the potential's less what the bare slabs gain in DFT.", "check_against_measurements": {"summary": "The works were compared with published values for 30 pairs. The 6 pairs of solid elements, whose values rest on estimated surface energies, were 0.27 J/m² off (root mean square), but the 24 of a metal on a carbide, nitride or boride, mostly measured as liquid drops and then raised by 28% (the median by which the solid metals' calculated surface energies exceed their liquids' measured surface tensions), were 1.3 J/m² too high on average, and their differences hardly beat predicting none (1.15 against 1.26 J/m²). The work functions of 41 faces, nearly all of elements, were 0.31 eV off, and 0.11 eV too low on average. Works between other compounds, and the distance, are unchecked. About a fifth of the library was added after this comparison: most of its magnets, ordered alloys and semimetals, every crystal of over 24 atoms, and those with Pr, Nd or a noble gas.", "properties": {"work of separation": {"bar": "missed, with an error in a change of 1.18 J/m², against a bar of 0.45 and 1.44 for predicting no change", "least_change_taken_as_resolved": "1.45 J/m²"}, "contact potential": {"bar": "missed, with an error in a change of 0.41 eV, against a bar of 0.30 and 0.82 for predicting no change", "least_change_taken_as_resolved": "0.45 eV"}}}, "warnings": ["Nothing tests how far the two crystals would react in time, or whether this interface could be grown. Other faces, endings or oxygen contents can give very different values."], "caution": "Some of these results are doubtful; see the notes after them.", "substrate": {"formula": "Mo2C", "space_group": "Pbcn", "lattice_lengths_A": [4.721, 6.046, 5.207], "face": "(111)", "cells_in_the_ending": 1, "outer_planes_before_relaxing": "Mo₂, Mo₂ at 0.9 Å, MoC₂ at 1.3 Å, MoC₂ at 2.0 Å", "on_the_relaxed_bare_face": "each element's outermost atom lies at a depth of 0.0 Å for Mo and 0.9 Å for C", "bare_work_function_eV": 4.14}, "film": {"formula": "NbSb2", "space_group": "C2/m", "lattice_lengths_A": [10.262, 3.658, 8.371], "face": "(001)", "cells_in_the_ending": 1, "outer_planes_before_relaxing": "Nb, Sb at 0.6 Å, Sb at 2.2 Å, Nb at 2.8 Å", "on_the_relaxed_bare_face": "each element's outermost atom lies at a depth of 0.0 Å for Sb and 0.0 Å for Nb", "note": "The lattice lengths are the unstrained crystal's, and the bare levels the strained film's.", "bare_work_function_eV": 3.74}, "fit": "5 cells of NbSb₂(001) on 2 of Mo₂C(111), with [1-30] along [1-10], in 98.2 Å² and 156 atoms; the film is strained by +2.9% and +1.6% in the plane and −1.4% along its normal", "values": {"work_of_separation_J_per_m2": 3.51, "shortest_distance_across_A": 2.26, "contact_potential_eV": -0.4}, "standard_errors": {"work_of_separation_J_per_m2": 0.08, "contact_potential_eV": 0.07, "shortest_distance_across_A": 0.08}, "definitions": {"work_of_separation_J_per_m2": "The energy to part the interface into two relaxed slabs, with the film still strained.", "shortest_distance_across_A": "The shortest distance between an atom of the substrate and one of the film.", "contact_potential_eV": "The film's work function less the substrate's, on the bare faces that join.", "standard_errors": "Rough allowances for tied endings, a field in a slab, charge in r²SCAN's bands or a semimetal's gap on the k-mesh. They aren't statistical, and leave out the method's own error."}, "search": ["the learned potential PET-MAD, with D3's dispersion, relaxed 126 placings of 9 pairs of endings, and has a work of separation of 3.54 J/m² for this one", "Mo₂C ends, before relaxing and in one cell of its face, in Mo₂, Mo₂ at 0.9 Å, MoC₂ at 1.3 Å, MoC₂ at 2.0 Å", "NbSb₂ ends, before relaxing and in one cell of its face, in Nb, Sb at 0.6 Å, Sb at 2.2 Å, Nb at 2.8 Å"], "other_endings": ["in the same DFT with Mo₂C ending in Mo, Mo₂ at 0.6 Å, MoC₂ at 1.1 Å, MoC₂ at 1.7 Å (the cut goes through a plane of Mo₂, and leaves it partly filled, with Mo), which ranks 0.05 J/m² behind: contact potential −0.26 eV and work of separation 3.42 J/m², with a bare work function of 4.00 eV for Mo₂C and Nb–C nearest across (its joined cell's furthest atom, of Nb, moved 1.30 Å; less sure, for a rearranged joined cell)", "in the same DFT with Mo₂C ending in Mo₂, MoC₂ at 0.6 Å, MoC₂ at 1.2 Å, Mo₂ at 1.6 Å, which ranks 0.15 J/m² behind: contact potential −0.47 eV and work of separation 3.36 J/m², with a bare work function of 4.21 eV for Mo₂C and Nb–C nearest across (its joined cell's furthest atom, of Nb, moved 2.17 Å; less sure, for a rearranged joined cell)", "another pair of endings ties with the first, in this ranking or in the potential's alone, so its values could have come first"], "bonding": "shortest distance across 2.26 Å (Nb–C, the film's atom first); contacts within 1.17 times their covalent radii and 0.7 Å of both atoms' shortest: Nb–C 3.1 per nm² at 2.26–2.31 Å, Nb–Mo 11.2 per nm² at 2.46–3.18 Å, Sb–Mo 11.2 per nm² at 2.58–3.40 Å", "structure": {"cell_A": [[-3.171, 6.985, 0.0], [-10.887, -6.985, 0.0], [0.0, 0.0, 38.4]], "symbols": "Mo Mo C C Mo Mo C C Mo Mo Mo Mo Mo Mo C C Mo Mo C C Mo Mo Mo Mo Mo Mo C C Mo Mo C C Mo Mo Mo Mo Mo Mo C C Mo Mo C C Mo Mo Mo Mo Mo Mo C C Mo Mo C C Mo Mo Mo Mo Mo Mo C C Mo Mo C C Mo Mo Mo Mo Mo Mo C C Mo Mo C C Mo Mo Mo Mo Mo Mo C C Mo Mo C C Mo Mo Mo Mo Sb Sb Nb Sb Sb Nb Sb Sb Nb Sb Sb Nb Sb Sb Nb Sb Sb Nb Sb Sb Nb Sb Sb Nb Sb Sb Nb Sb Sb Nb Sb Sb Nb Sb Sb Nb Sb Sb Nb Sb Sb Nb Sb Sb Nb Sb Sb Nb Sb Sb Nb Sb Sb Nb Sb Sb Nb Sb Sb Nb", "substrate_atoms": 96, "positions_from_the_learned_potential_A": [[-7.2, 2.31, 6.78], [-4.92, 0.3, 6.95], [-5.35, -3.13, 6.92], [-7.01, 0.19, 6.79], [-1.98, 0.1, 7.39], [-2.95, 5.19, 7.55], [-3.48, 1.61, 7.53], [-5.03, 5.01, 7.6], [-3.93, -1.96, 7.93], [-4.95, 2.99, 8.12], [-2.06, 2.69, 8.63], [-6.81, 0.82, 8.95], [-3.93, 0.56, 9.47], [-4.9, 5.61, 9.74], [-5.38, 2.01, 9.92], [-3.81, -1.52, 9.94], [-5.9, -1.68, 10.13], [-6.81, 3.43, 10.51], [-3.45, 6.79, 10.71], [-1.86, 3.28, 10.68], [-3.94, 3.18, 10.93], [-1.73, 1.25, 11.2], [-5.84, 0.94, 11.69], [-3.67, -0.92, 11.95], [-3.92, 5.78, 12.49], [-5.55, -3.13, 12.7], [-2.22, 0.21, 12.98], [-3.79, 3.73, 12.99], [-5.86, 3.58, 13.14], [-3.63, 1.7, 13.5], [-4.09, -1.93, 13.71], [-5.69, 1.57, 13.71], [-0.77, 1.39, 13.98], [-5.54, -0.49, 14.18], [-2.7, -0.75, 14.8], [-3.73, 4.3, 15.07], [-7.73, 4.06, 15.48], [-5.51, 2.08, 15.78], [-5.99, -1.48, 15.95], [-7.64, 1.93, 15.8], [-2.68, 1.86, 16.22], [-0.46, -0.08, 16.63], [-4.2, 3.23, 16.93], [-2.55, -0.09, 16.96], [-4.62, -0.28, 17.02], [-5.66, 4.78, 17.14], [-2.59, 4.23, 17.72], [-7.55, 2.5, 17.74], [-11.06, -4.67, 6.78], [-11.95, 0.3, 6.95], [-12.38, -3.13, 6.92], [-10.86, -6.79, 6.79], [-9.01, 0.1, 7.39], [-6.81, -1.79, 7.55], [-10.51, 1.61, 7.53], [-8.89, -1.97, 7.6], [-10.96, -1.96, 7.93], [-8.81, -4.0, 8.12], [-9.09, 2.69, 8.63], [-10.67, -6.16, 8.95], [-10.96, 0.56, 9.47], [-8.76, -1.38, 9.74], [-9.23, -4.97, 9.92], [-10.84, -1.52, 9.94], [-12.93, -1.68, 10.13], [-10.67, -3.55, 10.51], [-7.3, -0.19, 10.71], [-8.89, 3.28, 10.68], [-7.79, -3.8, 10.93], [-8.76, 1.25, 11.2], [-9.7, -6.05, 11.69], [-10.7, -0.92, 11.95], [-7.78, -1.22, 12.45], [-12.61, -3.17, 12.71], [-9.24, 0.19, 12.94], [-7.64, -3.3, 12.92], [-9.74, -3.45, 13.12], [-10.66, 1.66, 13.47], [-11.16, -1.98, 13.69], [-9.58, -5.49, 13.72], [-7.77, 1.39, 13.87], [-12.66, -0.59, 14.2], [-9.68, -0.89, 14.71], [-7.46, -2.66, 14.87], [-11.66, -3.03, 15.44], [-9.37, -5.13, 15.77], [-13.12, -1.6, 16.05], [-11.46, -5.05, 16.02], [-9.72, 1.71, 16.1], [-7.51, -0.11, 16.33], [-7.99, -3.9, 16.56], [-9.51, -0.28, 16.86], [-11.55, -0.46, 16.88], [-9.41, -2.47, 16.94], [-6.64, -2.68, 17.47], [-11.15, -4.36, 17.95], [-7.46, 2.55, 31.62], [-6.57, -0.18, 30.98], [-7.92, 1.43, 28.99], [-9.06, -1.37, 28.46], [-6.44, 0.13, 26.84], [-7.31, 2.91, 26.28], [-8.95, -1.12, 24.31], [-7.9, 1.5, 23.81], [-5.73, 1.62, 21.92], [-7.01, -1.19, 21.39], [-7.82, 1.6, 20.13], [-8.8, -0.8, 18.93], [-4.01, 1.15, 31.62], [-3.12, -1.58, 30.98], [-4.48, 0.03, 28.99], [-5.61, -2.76, 28.46], [-3.0, -1.27, 26.84], [-3.86, 1.51, 26.28], [-5.51, -2.52, 24.31], [-4.46, 0.1, 23.81], [-2.39, 0.17, 21.8], [-6.53, 4.33, 21.49], [-4.55, 0.15, 19.81], [-5.19, -2.55, 19.43], [-11.18, -1.64, 31.62], [-10.29, -4.38, 30.98], [-11.64, -2.76, 28.99], [-1.89, 1.43, 28.46], [-10.16, -4.06, 26.84], [-11.03, -1.28, 26.28], [-1.79, 1.67, 24.31], [-11.62, -2.69, 23.81], [-9.6, -2.44, 21.77], [-10.89, -5.27, 21.15], [-11.36, -2.05, 19.48], [-2.12, 1.15, 18.87], [-0.57, -0.24, 31.62], [-2.85, 4.01, 30.98], [-4.2, 5.62, 28.99], [-5.34, 2.82, 28.46], [-2.72, 4.32, 26.84], [-0.42, 0.12, 26.28], [-5.23, 3.07, 24.31], [-4.18, 5.69, 23.81], [-13.01, -1.12, 21.75], [-3.21, 2.91, 21.16], [-4.13, 5.68, 19.62], [-5.19, 2.82, 18.93], [-7.73, -3.04, 31.62], [-10.01, 1.21, 30.98], [-8.2, -4.16, 28.99], [-12.51, 0.03, 28.46], [-9.89, 1.53, 26.84], [-7.59, -2.68, 26.28], [-12.4, 0.28, 24.31], [-8.18, -4.09, 23.81], [-6.16, -3.9, 21.92], [-10.52, 0.39, 21.25], [-8.19, -3.77, 19.6], [-12.71, 0.54, 18.96]], "relaxed_positions_A": [[-7.2, 2.31, 6.78], [-4.92, 0.3, 6.95], [-5.35, -3.13, 6.92], [-7.01, 0.19, 6.79], [-1.98, 0.1, 7.39], [-2.95, 5.19, 7.55], [-3.48, 1.61, 7.53], [-5.03, 5.01, 7.6], [-3.93, -1.96, 7.93], [-4.95, 2.99, 8.12], [-2.06, 2.69, 8.63], [-6.81, 0.82, 8.95], [-3.93, 0.56, 9.47], [-4.9, 5.61, 9.74], [-5.38, 2.01, 9.92], [-3.81, -1.52, 9.94], [-5.9, -1.68, 10.13], [-6.81, 3.43, 10.51], [-3.45, 6.79, 10.71], [-1.86, 3.28, 10.68], [-3.94, 3.18, 10.93], [-1.73, 1.25, 11.2], [-5.84, 0.94, 11.69], [-3.67, -0.92, 11.95], [-3.92, 5.78, 12.51], [-5.58, -3.14, 12.71], [-2.24, 0.22, 12.97], [-3.81, 3.72, 12.97], [-5.88, 3.6, 13.16], [-3.66, 1.7, 13.5], [-4.15, -1.91, 13.71], [-5.73, 1.59, 13.74], [-0.8, 1.4, 13.98], [-5.6, -0.48, 14.23], [-2.74, -0.74, 14.8], [-3.73, 4.3, 15.06], [-7.78, 4.08, 15.48], [-5.56, 2.11, 15.8], [-6.04, -1.45, 16.0], [-7.69, 1.98, 15.86], [-2.7, 1.87, 16.2], [-0.52, -0.08, 16.54], [-4.18, 3.2, 16.99], [-2.58, -0.08, 16.96], [-4.65, -0.24, 17.05], [-5.64, 4.78, 17.11], [-2.64, 4.33, 17.72], [-7.61, 2.66, 17.78], [-11.06, -4.67, 6.78], [-11.95, 0.3, 6.95], [-12.38, -3.13, 6.92], [-10.86, -6.79, 6.79], [-9.01, 0.1, 7.39], [-6.81, -1.79, 7.55], [-10.51, 1.61, 7.53], [-8.89, -1.97, 7.6], [-10.96, -1.96, 7.93], [-8.81, -4.0, 8.12], [-9.09, 2.69, 8.63], [-10.67, -6.16, 8.95], [-10.96, 0.56, 9.47], [-8.76, -1.38, 9.74], [-9.23, -4.97, 9.92], [-10.84, -1.52, 9.94], [-12.93, -1.68, 10.13], [-10.67, -3.55, 10.51], [-7.3, -0.19, 10.71], [-8.89, 3.28, 10.68], [-7.79, -3.8, 10.93], [-8.76, 1.25, 11.2], [-9.7, -6.05, 11.69], [-10.7, -0.92, 11.95], [-7.79, -1.21, 12.46], [-12.62, -3.17, 12.72], [-9.25, 0.2, 12.95], [-7.67, -3.29, 12.93], [-9.76, -3.42, 13.14], [-10.67, 1.67, 13.5], [-11.2, -1.95, 13.71], [-9.6, -5.45, 13.73], [-7.81, 1.41, 13.91], [-12.7, -0.55, 14.21], [-9.69, -0.88, 14.73], [-7.52, -2.64, 14.9], [-11.68, -3.0, 15.45], [-9.41, -5.03, 15.75], [-13.14, -1.56, 16.03], [-11.5, -5.03, 16.02], [-9.79, 1.76, 16.1], [-7.56, -0.05, 16.4], [-8.05, -3.84, 16.65], [-9.57, -0.22, 16.88], [-11.61, -0.37, 16.9], [-9.51, -2.42, 17.02], [-6.7, -2.63, 17.51], [-11.18, -4.38, 17.96], [-7.49, 2.62, 31.69], [-6.6, -0.11, 31.05], [-7.96, 1.5, 29.06], [-9.09, -1.3, 28.52], [-6.48, 0.2, 26.91], [-7.34, 2.98, 26.34], [-8.99, -1.05, 24.38], [-7.94, 1.57, 23.88], [-5.79, 1.69, 21.98], [-7.07, -1.13, 21.42], [-7.85, 1.66, 20.14], [-8.87, -0.75, 18.96], [-4.05, 1.22, 31.69], [-3.15, -1.51, 31.05], [-4.51, 0.1, 29.06], [-5.65, -2.69, 28.52], [-3.03, -1.2, 26.91], [-3.9, 1.58, 26.34], [-5.54, -2.45, 24.38], [-4.49, 0.17, 23.88], [-2.44, 0.25, 21.89], [-6.57, 4.39, 21.56], [-4.57, 0.22, 19.86], [-5.28, -2.49, 19.52], [-11.21, -1.57, 31.69], [-10.32, -4.3, 31.05], [-11.68, -2.69, 29.06], [-1.93, 1.5, 28.52], [-10.2, -3.99, 26.91], [-11.07, -1.21, 26.34], [-1.82, 1.74, 24.38], [-11.66, -2.62, 23.88], [-9.63, -2.38, 21.86], [-10.94, -5.22, 21.21], [-11.36, -2.07, 19.48], [-2.16, 1.16, 18.87], [-0.6, -0.17, 31.69], [-2.88, 4.08, 31.05], [-4.24, 5.69, 29.06], [-5.37, 2.9, 28.52], [-2.76, 4.39, 26.91], [-0.45, 0.19, 26.34], [-5.27, 3.14, 24.38], [-4.22, 5.76, 23.88], [-13.03, -1.07, 21.81], [-3.24, 2.97, 21.21], [-4.2, 5.73, 19.69], [-5.24, 2.93, 19.01], [-7.77, -2.97, 31.69], [-10.05, 1.28, 31.05], [-8.23, -4.09, 29.06], [-12.54, 0.1, 28.52], [-9.92, 1.6, 26.91], [-7.62, -2.61, 26.34], [-12.43, 0.35, 24.38], [-8.21, -4.02, 23.88], [-6.18, -3.84, 21.98], [-10.55, 0.42, 21.26], [-8.24, -3.72, 19.68], [-12.74, 0.49, 19.06]], "largest_force_eV_per_A": 0.012}, "notes_on_the_results": {"warnings": ["NbSb₂ has few states at its Fermi level, which its faces, strain or doping can therefore move, and it's calculated without spin–orbit coupling."]}, "run_times": ["structure search with the learned potential PET-MAD and D3 (156 atoms): 350 s on 16 vCPUs (AMD EPYC).", "r²SCAN+rVV10 relaxation of a slab in our DFT code, 7 runs (60 to 156 atoms): 86 to 541 s each on 16 vCPUs (AMD EPYC, Intel Xeon).", "r²SCAN+rVV10 single point of a slab in our DFT code, 3 runs (156 atoms): 277 to 457 s each on 60 vCPUs (Intel Xeon).", "r²SCAN+rVV10 single point of a slab in our DFT code, 4 runs (60 to 96 atoms): 119 to 237 s each on 16 vCPUs (Intel Xeon)."]}